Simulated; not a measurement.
{"material": "amorphous Sc₀.₈Si₀.₂O₁.₁₆N₀.₂₉ on GaN", "family": "amorphous insulators on GaN and silicon carbide", "design": {"channel": "GaN", "host": "Sc", "guest": "Si", "share": 0.2, "nitrogen": 0.2}, "what": "one periodic stack of amorphous Sc₀.₈Si₀.₂O₁.₁₆N₀.₂₉ and GaN(0001), with two interfaces", "formula": "Ga120Sc40H18N136O65Si10", "method": "Quenched from the melt with the learned potential PET-MAD, and partly relaxed in r²SCAN with the channel's inner planes held. The barriers use this stack's line-up, HSE06 edges for the channel, and dielectric-dependent PBE0 edges for the vibrating glass. The channel is two mirrored halves, whose backs are capped with hydrogen and face each other across a gap.", "check_against_measurements": {"summary": "Barriers for holes were compared with 18 photoemission values from three groups, mostly of simple oxides on GaN. A change of insulator within one group's values was 0.63 eV off, against 1.03 eV for predicting no change, but among the metal oxides alone it was hardly better than predicting no change. Barriers for electrons failed the same check (1.6 eV off, no better than no change), and oxynitrides, the interface's own dipole and the other properties are unchecked.", "properties": {"barrier for holes": {"bar": "missed, with an error in a change of 0.63 eV, where 0.5 was allowed and predicting no change gives 1.03", "least_change_taken_as_resolved": "0.65 eV"}}, "failed": {"barrier for electrons": "an error in a change of 1.63 eV, against a bar of 0.50 and 1.60 for predicting no change"}}, "known_limit": "Against 12 measured cases on GaN and SiC, ten of this method's conduction edges were within about 0.8 eV, as often high as low. MgO's was about 3 eV too low, and that of an oxide of Al and Ti 1.5 eV too high. So a change in the barrier for electrons between insulators was no better than predicting none.", "caveats": ["By our own rule, a cell is partly crystallised if its cations' strongest Bragg peak is over half a perfect crystal's. Glassy ones have 0.15 to 0.4 of it, and some lie between.", "The hybrid's gaps of these glasses can miss those of real films by about 2 eV either way. Silica's is 9.9 eV against a measured 8.9 (Afanas'ev and Stesmans, 2000), and MgO's barriers on GaN are 2.3 eV for holes and 0.1 for electrons, against a measured 1.2 and 2.8 (Supardan and colleagues, 2019)."], "quench_ps": 13.8, "partly_crystallised": false, "strongest_bragg_peak_of_the_cations": 0.259, "barriers_ev": {"electrons": 1.559, "holes": 0.137}, "r2scan_gap_at_one_k_point_ev": 1.871, "largest_force_left_ev_angstrom": 0.107, "structure_from_learned_potential": {"lattice_angstrom": [[9.567, 5.524, 0.0], [-9.567, 5.524, 0.0], [0.0, 0.0, 46.804]], "sites_fractional": [["Ga", 0.0, 0.5062, 0.6018], ["Ga", 0.1658, 0.8385, 0.6005], ["Ga", 0.0042, 0.0036, 0.5977], ["Ga", 0.1673, 0.3333, 0.6006], ["Ga", 0.332, 0.6696, 0.5995], ["Ga", 0.3386, 0.1655, 0.6034], ["Ga", 0.4991, 0.4992, 0.5971], ["Ga", 0.6671, 0.831, 0.5983], ["Ga", 0.5067, 0.0061, 0.5983], ["Ga", 0.6698, 0.339, 0.6007], ["Ga", 0.8315, 0.6724, 0.6016], ["Ga", 0.8363, 0.1699, 0.5973], ["N", 0.1662, 0.67, 0.5866], ["N", 0.3369, 0.001, 0.5862], ["N", 0.1746, 0.171, 0.5864], ["N", 0.3318, 0.5022, 0.5864], ["N", 0.5002, 0.8349, 0.5861], ["N", 0.5005, 0.3323, 0.5865], ["N", 0.6659, 0.6655, 0.5846], ["N", 0.8328, 0.0008, 0.5856], ["N", 0.671, 0.1731, 0.585], ["N", 0.8349, 0.5062, 0.5869], ["N", 0.9981, 0.8337, 0.5855], ["N", 0.0032, 0.3397, 0.5868], ["Ga", 0.1661, 0.6672, 0.5445], ["Ga", 0.3333, 0.0003, 0.5445], ["Ga", 0.1691, 0.1678, 0.5445], ["Ga", 0.3328, 0.5002, 0.5441], ["Ga", 0.4997, 0.8334, 0.544], ["Ga", 0.4997, 0.3319, 0.5445], ["Ga", 0.6675, 0.6664, 0.5435], ["Ga", 0.8332, 0.9998, 0.5436], ["Ga", 0.667, 0.1679, 0.5436], ["Ga", 0.8336, 0.5011, 0.5448], ["Ga", 0.9994, 0.8324, 0.5441], ["Ga", 0.0012, 0.3354, 0.5444], ["N", 0.0, 0.5, 0.5303], ["N", 0.1667, 0.8333, 0.5303], ["N", 0.0, 0.0, 0.5303], ["N", 0.1667, 0.3333, 0.5303], ["N", 0.3333, 0.6667, 0.5303], ["N", 0.3333, 0.1667, 0.5303], ["N", 0.5, 0.5, 0.5303], ["N", 0.6667, 0.8333, 0.5303], ["N", 0.5, 0.0, 0.5303], ["N", 0.6667, 0.3333, 0.5303], ["N", 0.8333, 0.6667, 0.5303], ["N", 0.8333, 0.1667, 0.5303], ["Ga", 0.0, 0.5, 0.4885], ["Ga", 0.1667, 0.8333, 0.4885], ["Ga", 0.0, 0.0, 0.4885], ["Ga", 0.1667, 0.3333, 0.4885], ["Ga", 0.3333, 0.6667, 0.4885], ["Ga", 0.3333, 0.1667, 0.4885], ["Ga", 0.5, 0.5, 0.4885], ["Ga", 0.6667, 0.8333, 0.4885], ["Ga", 0.5, 0.0, 0.4885], ["Ga", 0.6667, 0.3333, 0.4885], ["Ga", 0.8333, 0.6667, 0.4885], ["Ga", 0.8333, 0.1667, 0.4885], ["N", 0.1667, 0.6667, 0.4748], ["N", 0.3333, 1.0, 0.4748], ["N", 0.1667, 0.1667, 0.4748], ["N", 0.3333, 0.5, 0.4748], ["N", 0.5, 0.8333, 0.4748], ["N", 0.5, 0.3333, 0.4748], ["N", 0.6667, 0.6667, 0.4748], ["N", 0.8333, 1.0, 0.4748], ["N", 0.6667, 0.1667, 0.4748], ["N", 0.8333, 0.5, 0.4748], ["N", 0.0, 0.8333, 0.4748], ["N", 1.0, 0.3333, 0.4748], ["Ga", 0.1667, 0.6667, 0.433], ["Ga", 0.3333, 1.0, 0.433], ["Ga", 0.1667, 0.1667, 0.433], ["Ga", 0.3333, 0.5, 0.433], ["Ga", 0.5, 0.8333, 0.433], ["Ga", 0.5, 0.3333, 0.433], ["Ga", 0.6667, 0.6667, 0.433], ["Ga", 0.8333, 1.0, 0.433], ["Ga", 0.6667, 0.1667, 0.433], ["Ga", 0.8333, 0.5, 0.433], ["Ga", 0.0, 0.8333, 0.433], ["Ga", 1.0, 0.3333, 0.433], ["N", 0.0, 0.5, 0.4193], ["N", 0.1667, 0.8333, 0.4193], ["N", 0.0, 0.0, 0.4193], ["N", 0.1667, 0.3333, 0.4193], ["N", 0.3333, 0.6667, 0.4193], ["N", 0.3333, 0.1667, 0.4193], ["N", 0.5, 0.5, 0.4193], ["N", 0.6667, 0.8333, 0.4193], ["N", 0.5, 0.0, 0.4193], ["N", 0.6667, 0.3333, 0.4193], ["N", 0.8333, 0.6667, 0.4193], ["N", 0.8333, 0.1667, 0.4193], ["Ga", 0.0, 0.5, 0.3775], ["Ga", 0.1667, 0.8333, 0.3775], ["Ga", 0.0, 0.0, 0.3775], ["Ga", 0.1667, 0.3333, 0.3775], ["Ga", 0.3333, 0.6667, 0.3775], ["Ga", 0.3333, 0.1667, 0.3775], ["Ga", 0.5, 0.5, 0.3775], ["Ga", 0.6667, 0.8333, 0.3775], ["Ga", 0.5, 0.0, 0.3775], ["Ga", 0.6667, 0.3333, 0.3775], ["Ga", 0.8333, 0.6667, 0.3775], ["Ga", 0.8333, 0.1667, 0.3775], ["N", 0.1667, 0.6667, 0.3638], ["N", 0.3333, 1.0, 0.3638], ["N", 0.1667, 0.1667, 0.3638], ["N", 0.3333, 0.5, 0.3638], ["N", 0.5, 0.8333, 0.3638], ["N", 0.5, 0.3333, 0.3638], ["N", 0.6667, 0.6667, 0.3638], ["N", 0.8333, 1.0, 0.3638], ["N", 0.6667, 0.1667, 0.3638], ["N", 0.8333, 0.5, 0.3638], ["N", 0.0, 0.8333, 0.3638], ["N", 1.0, 0.3333, 0.3638], ["H", 0.3333, 1.0, 0.342], ["H", 0.1667, 0.1667, 0.342], ["H", 0.3333, 0.5, 0.342], ["H", 0.5, 0.8333, 0.342], ["H", 0.6667, 0.6667, 0.342], ["H", 0.6667, 0.1667, 0.342], ["H", 0.8333, 0.5, 0.342], ["H", 0.0, 0.8333, 0.342], ["H", 1.0, 0.3333, 0.342], ["Ga", 0.9975, 0.4964, 0.9993], ["Ga", 0.1657, 0.8301, 0.0015], ["Ga", 0.9966, 0.9976, 0.9984], ["Ga", 0.1586, 0.3239, 0.999], ["Ga", 0.3307, 0.6609, 0.9994], ["Ga", 0.3299, 0.1635, 0.0013], ["Ga", 0.4942, 0.4952, 0.9979], ["Ga", 0.6645, 0.8284, 0.9984], ["Ga", 0.4981, 0.9966, 0.0005], ["Ga", 0.6668, 0.3306, 0.0014], ["Ga", 0.8286, 0.6631, 0.9986], ["Ga", 0.833, 0.1623, 0.0032], ["N", 0.1654, 0.6628, 0.0134], ["N", 0.3324, 0.9966, 0.0142], ["N", 0.1633, 0.1612, 0.0143], ["N", 0.328, 0.4937, 0.0129], ["N", 0.4974, 0.8288, 0.0128], ["N", 0.4995, 0.3321, 0.0135], ["N", 0.6624, 0.6614, 0.0127], ["N", 0.8283, 0.9922, 0.0143], ["N", 0.6641, 0.1627, 0.014], ["N", 0.8322, 0.4995, 0.0132], ["N", 0.9963, 0.8291, 0.0127], ["N", 0.9973, 0.3327, 0.0145], ["Ga", 0.1668, 0.6659, 0.0554], ["Ga", 0.3335, 0.9998, 0.0558], ["Ga", 0.1659, 0.166, 0.0555], ["Ga", 0.3327, 0.4988, 0.0548], ["Ga", 0.5, 0.8325, 0.0551], ["Ga", 0.5, 0.3339, 0.0554], ["Ga", 0.6661, 0.6659, 0.0548], ["Ga", 0.8327, 0.998, 0.0556], ["Ga", 0.6662, 0.1661, 0.056], ["Ga", 0.8338, 0.5007, 0.0553], ["Ga", 0.9991, 0.8332, 0.055], ["Ga", 0.0007, 0.3342, 0.0558], ["N", 0.0, 0.5, 0.0692], ["N", 0.1667, 0.8333, 0.0692], ["N", 0.0, 0.0, 0.0692], ["N", 0.1667, 0.3333, 0.0692], ["N", 0.3333, 0.6667, 0.0692], ["N", 0.3333, 0.1667, 0.0692], ["N", 0.5, 0.5, 0.0692], ["N", 0.6667, 0.8333, 0.0692], ["N", 0.5, 0.0, 0.0692], ["N", 0.6667, 0.3333, 0.0692], ["N", 0.8333, 0.6667, 0.0692], ["N", 0.8333, 0.1667, 0.0692], ["Ga", 0.0, 0.5, 0.111], ["Ga", 0.1667, 0.8333, 0.111], ["Ga", 0.0, 0.0, 0.111], ["Ga", 0.1667, 0.3333, 0.111], ["Ga", 0.3333, 0.6667, 0.111], ["Ga", 0.3333, 0.1667, 0.111], ["Ga", 0.5, 0.5, 0.111], ["Ga", 0.6667, 0.8333, 0.111], ["Ga", 0.5, 0.0, 0.111], ["Ga", 0.6667, 0.3333, 0.111], ["Ga", 0.8333, 0.6667, 0.111], ["Ga", 0.8333, 0.1667, 0.111], ["N", 0.1667, 0.6667, 0.1247], ["N", 0.3333, 1.0, 0.1247], ["N", 0.1667, 0.1667, 0.1247], ["N", 0.3333, 0.5, 0.1247], ["N", 0.5, 0.8333, 0.1247], ["N", 0.5, 0.3333, 0.1247], ["N", 0.6667, 0.6667, 0.1247], ["N", 0.8333, 1.0, 0.1247], ["N", 0.6667, 0.1667, 0.1247], ["N", 0.8333, 0.5, 0.1247], ["N", 0.0, 0.8333, 0.1247], ["N", 1.0, 0.3333, 0.1247], ["Ga", 0.1667, 0.6667, 0.1665], ["Ga", 0.3333, 1.0, 0.1665], ["Ga", 0.1667, 0.1667, 0.1665], ["Ga", 0.3333, 0.5, 0.1665], ["Ga", 0.5, 0.8333, 0.1665], ["Ga", 0.5, 0.3333, 0.1665], ["Ga", 0.6667, 0.6667, 0.1665], ["Ga", 0.8333, 1.0, 0.1665], ["Ga", 0.6667, 0.1667, 0.1665], ["Ga", 0.8333, 0.5, 0.1665], ["Ga", 0.0, 0.8333, 0.1665], ["Ga", 1.0, 0.3333, 0.1665], ["N", 0.0, 0.5, 0.1801], ["N", 0.1667, 0.8333, 0.1801], ["N", 0.0, 0.0, 0.1801], ["N", 0.1667, 0.3333, 0.1801], ["N", 0.3333, 0.6667, 0.1801], ["N", 0.3333, 0.1667, 0.1801], ["N", 0.5, 0.5, 0.1801], ["N", 0.6667, 0.8333, 0.1801], ["N", 0.5, 0.0, 0.1801], ["N", 0.6667, 0.3333, 0.1801], ["N", 0.8333, 0.6667, 0.1801], ["N", 0.8333, 0.1667, 0.1801], ["Ga", 0.0, 0.5, 0.222], ["Ga", 0.1667, 0.8333, 0.222], ["Ga", 0.0, 0.0, 0.222], ["Ga", 0.1667, 0.3333, 0.222], ["Ga", 0.3333, 0.6667, 0.222], ["Ga", 0.3333, 0.1667, 0.222], ["Ga", 0.5, 0.5, 0.222], ["Ga", 0.6667, 0.8333, 0.222], ["Ga", 0.5, 0.0, 0.222], ["Ga", 0.6667, 0.3333, 0.222], ["Ga", 0.8333, 0.6667, 0.222], ["Ga", 0.8333, 0.1667, 0.222], ["N", 0.1667, 0.6667, 0.2356], ["N", 0.3333, 1.0, 0.2356], ["N", 0.1667, 0.1667, 0.2356], ["N", 0.3333, 0.5, 0.2356], ["N", 0.5, 0.8333, 0.2356], ["N", 0.5, 0.3333, 0.2356], ["N", 0.6667, 0.6667, 0.2356], ["N", 0.8333, 1.0, 0.2356], ["N", 0.6667, 0.1667, 0.2356], ["N", 0.8333, 0.5, 0.2356], ["N", 0.0, 0.8333, 0.2356], ["N", 1.0, 0.3333, 0.2356], ["H", 0.3333, 1.0, 0.2574], ["H", 0.1667, 0.1667, 0.2574], ["H", 0.3333, 0.5, 0.2574], ["H", 0.5, 0.8333, 0.2574], ["H", 0.6667, 0.6667, 0.2574], ["H", 0.6667, 0.1667, 0.2574], ["H", 0.8333, 0.5, 0.2574], ["H", 0.0, 0.8333, 0.2574], ["H", 1.0, 0.3333, 0.2574], ["O", 0.6038, 0.9272, 0.6966], ["O", 0.6593, 0.4786, 0.9134], ["O", 0.4962, 0.5001, 0.6379], ["O", 0.3251, 0.8335, 0.9127], ["Sc", 0.5107, 0.029, 0.7823], ["O", 0.1445, 0.0897, 0.7999], ["O", 0.4684, 0.1759, 0.9097], ["O", 0.8246, 0.8561, 0.7927], ["N", 0.4604, 0.2055, 0.711], ["O", 0.2566, 0.3248, 0.9007], ["O", 0.5057, 0.9979, 0.9598], ["Sc", 0.8344, 0.1576, 0.8804], ["Sc", 0.6999, 0.1624, 0.9385], ["O", 0.6326, 0.9995, 0.9113], ["Sc", 0.5175, 0.0423, 0.7112], ["N", 0.2858, 0.5624, 0.7505], ["Sc", 0.6393, 0.3134, 0.8779], ["Sc", 0.1604, 0.3729, 0.7238], ["O", 0.6546, 0.1514, 0.865], ["Sc", 0.3363, 0.0032, 0.9383], ["O", 0.1116, 0.6735, 0.7355], ["Sc", 0.9801, 0.8677, 0.664], ["Si", 0.2769, 0.9945, 0.6601], ["O", 0.7891, 0.4233, 0.8477], ["Sc", 0.6386, 0.6386, 0.9351], ["O", 0.645, 0.5183, 0.6814], ["O", 0.1831, 0.5087, 0.9083], ["O", 0.3948, 0.8355, 0.7394], ["N", 0.0458, 0.3249, 0.8611], ["O", 0.5749, 0.8971, 0.7929], ["O", 0.9959, 0.704, 0.6887], ["O", 0.8246, 0.667, 0.9572], ["O", 0.3333, 0.5183, 0.8629], ["O", 0.5957, 0.6461, 0.8517], ["N", 0.1279, 0.298, 0.9595], ["N", 0.3252, 0.3793, 0.6973], ["O", 0.5341, 0.6628, 0.6793], ["Sc", 0.8412, 0.5, 0.9322], ["Sc", 0.1526, 0.434, 0.7841], ["Si", 0.7392, 0.3819, 0.8138], ["O", 0.9759, 0.2015, 0.7977], ["Sc", 0.5258, 0.5348, 0.7142], ["N", 0.8029, 0.6767, 0.6426], ["O", 0.6777, 0.4866, 0.8043], ["Sc", 0.7271, 0.6546, 0.7714], ["N", 0.641, 0.2181, 0.8008], ["O", 0.003, 0.0189, 0.6365], ["O", 0.3596, 0.9198, 0.6767], ["O", 0.3249, 0.6724, 0.6407], ["Sc", 0.4948, 0.9725, 0.8772], ["Sc", 0.485, 0.7259, 0.766], ["O", 0.3236, 0.6529, 0.9585], ["O", 0.0104, 0.6808, 0.9145], ["O", 0.6926, 0.1853, 0.6847], ["O", 0.3281, 0.9315, 0.8025], ["Si", 0.4796, 0.6684, 0.8699], ["Sc", 0.7511, 0.9123, 0.7163], ["Sc", 0.8321, 0.5219, 0.6646], ["Sc", 0.5028, 0.8289, 0.9352], ["Sc", 0.8227, 0.2288, 0.7783], ["Sc", 0.2655, 0.1755, 0.7121], ["Sc", 0.2942, 0.7793, 0.8307], ["O", 0.9361, 0.1474, 0.9145], ["O", 0.8978, 0.4236, 0.8012], ["O", 0.1716, 0.9807, 0.9118], ["Sc", 0.5145, 0.3254, 0.9418], ["N", 0.367, 0.1506, 0.6431], ["O", 0.1715, 0.8362, 0.9611], ["O", 0.6289, 0.7284, 0.7392], ["O", 0.8374, 0.1814, 0.6386], ["Sc", 0.5092, 0.3057, 0.669], ["O", 0.5716, 0.0252, 0.6375], ["O", 0.3546, 0.1608, 0.9623], ["N", 0.478, 0.8047, 0.8536], ["O", 0.513, 0.681, 0.9053], ["O", 0.1855, 0.5734, 0.8126], ["Sc", 0.0306, 0.1479, 0.836], ["Sc", 0.3186, 0.49, 0.6627], ["Sc", 0.0125, 0.4855, 0.8398], ["O", 0.6795, 0.3263, 0.9609], ["O", 0.5533, 0.6425, 0.7963], ["Sc", 0.1649, 0.8257, 0.8843], ["O", 0.8399, 0.0564, 0.7457], ["Sc", 0.5077, 0.8345, 0.6616], ["N", 0.3199, 0.9627, 0.8588], ["O", 0.9956, 0.5162, 0.9598], ["O", 0.5951, 0.4782, 0.7475], ["O", 0.0022, 0.278, 0.6952], ["Sc", 0.3145, 0.0838, 0.8262], ["O", 0.6373, 0.7861, 0.637], ["O", 0.8646, 0.4703, 0.7102], ["O", 0.8421, 0.1533, 0.9635], ["O", 0.9893, 0.3555, 0.7507], ["O", 0.8975, 0.9657, 0.6871], ["N", 0.4816, 0.4827, 0.957], ["Si", 0.9607, 0.6348, 0.7217], ["Si", 0.2565, 0.2245, 0.7799], ["Sc", 0.9649, 0.0403, 0.7732], ["O", 0.2501, 0.6237, 0.6964], ["Sc", 0.5591, 0.2873, 0.7516], ["O", 0.8335, 0.0233, 0.8487], ["Sc", 0.2873, 0.4486, 0.9389], ["O", 0.0027, 0.5395, 0.6418], ["N", 0.1557, 0.8543, 0.6405], ["Sc", 0.499, 0.4754, 0.8241], ["Si", 0.6347, 0.6394, 0.6541], ["O", 0.1755, 0.0099, 0.6849], ["N", 0.6556, 0.1627, 0.7449], ["Si", 0.6941, 0.181, 0.6501], ["O", 0.4578, 0.29, 0.852], ["Sc", 0.9863, 0.1585, 0.6613], ["Sc", 0.2931, 0.1676, 0.8855], ["Si", 0.2611, 0.6796, 0.7302], ["Sc", 0.1603, 0.6485, 0.9355], ["N", 0.9814, 0.0006, 0.9583], ["Sc", 0.6728, 0.8384, 0.823], ["O", 0.298, 0.3663, 0.7994], ["O", 0.1129, 0.6773, 0.855], ["Si", 0.1917, 0.4108, 0.882], ["O", 0.79, 0.3184, 0.9091], ["N", 0.6844, 0.3261, 0.6415], ["O", 0.6358, 0.7983, 0.9588], ["O", 0.166, 0.1014, 0.8541], ["N", 0.1723, 0.2133, 0.7489], ["O", 0.162, 0.3326, 0.6407], ["Sc", 0.1667, 0.6966, 0.6629], ["O", 0.8821, 0.6873, 0.7428], ["Sc", 0.8424, 0.277, 0.7174], ["Sc", 0.013, 0.8512, 0.941], ["Si", 0.982, 0.1497, 0.9475], ["O", 0.3921, 0.2016, 0.7794]]}, "structure_after_r2scan": {"lattice_angstrom": [[9.567, 5.524, 0.0], [-9.567, 5.524, 0.0], [0.0, 0.0, 46.804]], "sites_fractional": [["Ga", 0.0001, 0.5068, 0.6018], ["Ga", 0.1661, 0.8393, 0.6006], ["Ga", 0.0041, 0.0042, 0.5979], ["Ga", 0.1676, 0.3338, 0.6004], ["Ga", 0.3322, 0.6704, 0.5995], ["Ga", 0.3388, 0.1657, 0.6031], ["Ga", 0.4993, 0.4999, 0.5973], ["Ga", 0.6671, 0.8313, 0.5985], ["Ga", 0.5078, 0.0071, 0.5985], ["Ga", 0.6698, 0.3395, 0.601], ["Ga", 0.8316, 0.6733, 0.6017], ["Ga", 0.8366, 0.1707, 0.5972], ["N", 0.1662, 0.6705, 0.5866], ["N", 0.3378, 0.0015, 0.5861], ["N", 0.1744, 0.1714, 0.5863], ["N", 0.3323, 0.5029, 0.5864], ["N", 0.5008, 0.8358, 0.5862], ["N", 0.501, 0.3334, 0.5865], ["N", 0.6658, 0.6661, 0.5846], ["N", 0.8328, 0.0013, 0.5856], ["N", 0.6714, 0.174, 0.585], ["N", 0.835, 0.5068, 0.587], ["N", 0.9985, 0.8348, 0.5856], ["N", 0.0035, 0.3404, 0.5867], ["Ga", 0.166, 0.6672, 0.5447], ["Ga", 0.3335, 0.0003, 0.5445], ["Ga", 0.169, 0.1678, 0.5446], ["Ga", 0.3328, 0.5003, 0.5442], ["Ga", 0.4998, 0.8336, 0.5441], ["Ga", 0.4998, 0.332, 0.5446], ["Ga", 0.6675, 0.6664, 0.5436], ["Ga", 0.8332, 0.9998, 0.5438], ["Ga", 0.667, 0.1681, 0.5437], ["Ga", 0.8336, 0.5012, 0.545], ["Ga", 0.9993, 0.8325, 0.5442], ["Ga", 0.0013, 0.3356, 0.5444], ["N", 0.0, 0.5, 0.5303], ["N", 0.1667, 0.8333, 0.5303], ["N", 0.0, 0.0, 0.5303], ["N", 0.1667, 0.3333, 0.5303], ["N", 0.3333, 0.6667, 0.5303], ["N", 0.3333, 0.1667, 0.5303], ["N", 0.5, 0.5, 0.5303], ["N", 0.6667, 0.8333, 0.5303], ["N", 0.5, 0.0, 0.5303], ["N", 0.6667, 0.3333, 0.5303], ["N", 0.8333, 0.6667, 0.5303], ["N", 0.8333, 0.1667, 0.5303], ["Ga", 0.0, 0.5, 0.4885], ["Ga", 0.1667, 0.8333, 0.4885], ["Ga", 0.0, 0.0, 0.4885], ["Ga", 0.1667, 0.3333, 0.4885], ["Ga", 0.3333, 0.6667, 0.4885], ["Ga", 0.3333, 0.1667, 0.4885], ["Ga", 0.5, 0.5, 0.4885], ["Ga", 0.6667, 0.8333, 0.4885], ["Ga", 0.5, 0.0, 0.4885], ["Ga", 0.6667, 0.3333, 0.4885], ["Ga", 0.8333, 0.6667, 0.4885], ["Ga", 0.8333, 0.1667, 0.4885], ["N", 0.1667, 0.6667, 0.4748], ["N", 0.3333, 1.0, 0.4748], ["N", 0.1667, 0.1667, 0.4748], ["N", 0.3333, 0.5, 0.4748], ["N", 0.5, 0.8333, 0.4748], ["N", 0.5, 0.3333, 0.4748], ["N", 0.6667, 0.6667, 0.4748], ["N", 0.8333, 1.0, 0.4748], ["N", 0.6667, 0.1667, 0.4748], ["N", 0.8333, 0.5, 0.4748], ["N", 0.0, 0.8333, 0.4748], ["N", 1.0, 0.3333, 0.4748], ["Ga", 0.1667, 0.6667, 0.433], ["Ga", 0.3333, 1.0, 0.433], ["Ga", 0.1667, 0.1667, 0.433], ["Ga", 0.3333, 0.5, 0.433], ["Ga", 0.5, 0.8333, 0.433], ["Ga", 0.5, 0.3333, 0.433], ["Ga", 0.6667, 0.6667, 0.433], ["Ga", 0.8333, 1.0, 0.433], ["Ga", 0.6667, 0.1667, 0.433], ["Ga", 0.8333, 0.5, 0.433], ["Ga", 0.0, 0.8333, 0.433], ["Ga", 1.0, 0.3333, 0.433], ["N", 0.0, 0.5, 0.4193], ["N", 0.1667, 0.8333, 0.4193], ["N", 0.0, 0.0, 0.4193], ["N", 0.1667, 0.3333, 0.4193], ["N", 0.3333, 0.6667, 0.4193], ["N", 0.3333, 0.1667, 0.4193], ["N", 0.5, 0.5, 0.4193], ["N", 0.6667, 0.8333, 0.4193], ["N", 0.5, 0.0, 0.4193], ["N", 0.6667, 0.3333, 0.4193], ["N", 0.8333, 0.6667, 0.4193], ["N", 0.8333, 0.1667, 0.4193], ["Ga", 0.0, 0.5, 0.3775], ["Ga", 0.1667, 0.8333, 0.3775], ["Ga", 0.0, 0.0, 0.3775], ["Ga", 0.1667, 0.3333, 0.3775], ["Ga", 0.3333, 0.6667, 0.3775], ["Ga", 0.3333, 0.1667, 0.3775], ["Ga", 0.5, 0.5, 0.3775], ["Ga", 0.6667, 0.8333, 0.3775], ["Ga", 0.5, 0.0, 0.3775], ["Ga", 0.6667, 0.3333, 0.3775], ["Ga", 0.8333, 0.6667, 0.3775], ["Ga", 0.8333, 0.1667, 0.3775], ["N", 0.1667, 0.6667, 0.3638], ["N", 0.3333, 1.0, 0.3638], ["N", 0.1667, 0.1667, 0.3638], ["N", 0.3333, 0.5, 0.3638], ["N", 0.5, 0.8333, 0.3638], ["N", 0.5, 0.3333, 0.3638], ["N", 0.6667, 0.6667, 0.3638], ["N", 0.8333, 1.0, 0.3638], ["N", 0.6667, 0.1667, 0.3638], ["N", 0.8333, 0.5, 0.3638], ["N", 0.0, 0.8333, 0.3638], ["N", 1.0, 0.3333, 0.3638], ["H", 0.3333, 1.0, 0.342], ["H", 0.1667, 0.1667, 0.342], ["H", 0.3333, 0.5, 0.342], ["H", 0.5, 0.8333, 0.342], ["H", 0.6667, 0.6667, 0.342], ["H", 0.6667, 0.1667, 0.342], ["H", 0.8333, 0.5, 0.342], ["H", 0.0, 0.8333, 0.342], ["H", 1.0, 0.3333, 0.342], ["Ga", 0.9987, 0.4975, 0.9991], ["Ga", 0.167, 0.8311, 0.0012], ["Ga", 0.9978, 0.9986, 0.9983], ["Ga", 0.1595, 0.3247, 0.9989], ["Ga", 0.3318, 0.6618, 0.9992], ["Ga", 0.3315, 0.1644, 0.0011], ["Ga", 0.4953, 0.4958, 0.9978], ["Ga", 0.6654, 0.8291, 0.9982], ["Ga", 0.4994, 0.9973, 0.0002], ["Ga", 0.6682, 0.3316, 0.0011], ["Ga", 0.83, 0.6643, 0.9983], ["Ga", 0.8343, 0.1631, 0.0029], ["N", 0.1666, 0.6638, 0.0133], ["N", 0.3338, 0.9974, 0.014], ["N", 0.1649, 0.1621, 0.0142], ["N", 0.329, 0.4947, 0.0128], ["N", 0.4984, 0.8295, 0.0127], ["N", 0.5009, 0.3326, 0.0135], ["N", 0.6639, 0.6624, 0.0126], ["N", 0.8293, 0.9931, 0.0142], ["N", 0.6655, 0.1636, 0.0138], ["N", 0.8334, 0.5006, 0.0131], ["N", 0.9976, 0.83, 0.0125], ["N", 0.9981, 0.3334, 0.0144], ["Ga", 0.1669, 0.666, 0.0552], ["Ga", 0.3336, 0.9999, 0.0557], ["Ga", 0.1661, 0.1661, 0.0554], ["Ga", 0.3327, 0.4989, 0.0547], ["Ga", 0.5001, 0.8326, 0.0549], ["Ga", 0.5001, 0.334, 0.0552], ["Ga", 0.6662, 0.666, 0.0546], ["Ga", 0.8327, 0.998, 0.0555], ["Ga", 0.6663, 0.1662, 0.0558], ["Ga", 0.8339, 0.5009, 0.0551], ["Ga", 0.9991, 0.8332, 0.0548], ["Ga", 0.0007, 0.3342, 0.0556], ["N", 0.0, 0.5, 0.0692], ["N", 0.1667, 0.8333, 0.0692], ["N", 0.0, 0.0, 0.0692], ["N", 0.1667, 0.3333, 0.0692], ["N", 0.3333, 0.6667, 0.0692], ["N", 0.3333, 0.1667, 0.0692], ["N", 0.5, 0.5, 0.0692], ["N", 0.6667, 0.8333, 0.0692], ["N", 0.5, 0.0, 0.0692], ["N", 0.6667, 0.3333, 0.0692], ["N", 0.8333, 0.6667, 0.0692], ["N", 0.8333, 0.1667, 0.0692], ["Ga", 0.0, 0.5, 0.111], ["Ga", 0.1667, 0.8333, 0.111], ["Ga", 0.0, 0.0, 0.111], ["Ga", 0.1667, 0.3333, 0.111], ["Ga", 0.3333, 0.6667, 0.111], ["Ga", 0.3333, 0.1667, 0.111], ["Ga", 0.5, 0.5, 0.111], ["Ga", 0.6667, 0.8333, 0.111], ["Ga", 0.5, 0.0, 0.111], ["Ga", 0.6667, 0.3333, 0.111], ["Ga", 0.8333, 0.6667, 0.111], ["Ga", 0.8333, 0.1667, 0.111], ["N", 0.1667, 0.6667, 0.1247], ["N", 0.3333, 1.0, 0.1247], ["N", 0.1667, 0.1667, 0.1247], ["N", 0.3333, 0.5, 0.1247], ["N", 0.5, 0.8333, 0.1247], ["N", 0.5, 0.3333, 0.1247], ["N", 0.6667, 0.6667, 0.1247], ["N", 0.8333, 1.0, 0.1247], ["N", 0.6667, 0.1667, 0.1247], ["N", 0.8333, 0.5, 0.1247], ["N", 0.0, 0.8333, 0.1247], ["N", 1.0, 0.3333, 0.1247], ["Ga", 0.1667, 0.6667, 0.1665], ["Ga", 0.3333, 1.0, 0.1665], ["Ga", 0.1667, 0.1667, 0.1665], ["Ga", 0.3333, 0.5, 0.1665], ["Ga", 0.5, 0.8333, 0.1665], ["Ga", 0.5, 0.3333, 0.1665], ["Ga", 0.6667, 0.6667, 0.1665], ["Ga", 0.8333, 1.0, 0.1665], ["Ga", 0.6667, 0.1667, 0.1665], ["Ga", 0.8333, 0.5, 0.1665], ["Ga", 0.0, 0.8333, 0.1665], ["Ga", 1.0, 0.3333, 0.1665], ["N", 0.0, 0.5, 0.1801], ["N", 0.1667, 0.8333, 0.1801], ["N", 0.0, 0.0, 0.1801], ["N", 0.1667, 0.3333, 0.1801], ["N", 0.3333, 0.6667, 0.1801], ["N", 0.3333, 0.1667, 0.1801], ["N", 0.5, 0.5, 0.1801], ["N", 0.6667, 0.8333, 0.1801], ["N", 0.5, 0.0, 0.1801], ["N", 0.6667, 0.3333, 0.1801], ["N", 0.8333, 0.6667, 0.1801], ["N", 0.8333, 0.1667, 0.1801], ["Ga", 0.0, 0.5, 0.222], ["Ga", 0.1667, 0.8333, 0.222], ["Ga", 0.0, 0.0, 0.222], ["Ga", 0.1667, 0.3333, 0.222], ["Ga", 0.3333, 0.6667, 0.222], ["Ga", 0.3333, 0.1667, 0.222], ["Ga", 0.5, 0.5, 0.222], ["Ga", 0.6667, 0.8333, 0.222], ["Ga", 0.5, 0.0, 0.222], ["Ga", 0.6667, 0.3333, 0.222], ["Ga", 0.8333, 0.6667, 0.222], ["Ga", 0.8333, 0.1667, 0.222], ["N", 0.1667, 0.6667, 0.2356], ["N", 0.3333, 1.0, 0.2356], ["N", 0.1667, 0.1667, 0.2356], ["N", 0.3333, 0.5, 0.2356], ["N", 0.5, 0.8333, 0.2356], ["N", 0.5, 0.3333, 0.2356], ["N", 0.6667, 0.6667, 0.2356], ["N", 0.8333, 1.0, 0.2356], ["N", 0.6667, 0.1667, 0.2356], ["N", 0.8333, 0.5, 0.2356], ["N", 0.0, 0.8333, 0.2356], ["N", 1.0, 0.3333, 0.2356], ["H", 0.3333, 1.0, 0.2574], ["H", 0.1667, 0.1667, 0.2574], ["H", 0.3333, 0.5, 0.2574], ["H", 0.5, 0.8333, 0.2574], ["H", 0.6667, 0.6667, 0.2574], ["H", 0.6667, 0.1667, 0.2574], ["H", 0.8333, 0.5, 0.2574], ["H", 0.0, 0.8333, 0.2574], ["H", 1.0, 0.3333, 0.2574], ["O", 0.6068, 0.9273, 0.6966], ["O", 0.6616, 0.4801, 0.9134], ["O", 0.4966, 0.4994, 0.638], ["O", 0.328, 0.8355, 0.9125], ["Sc", 0.5149, 0.034, 0.7821], ["O", 0.154, 0.0943, 0.7996], ["O", 0.4717, 0.1766, 0.9096], ["O", 0.8303, 0.8616, 0.7926], ["N", 0.4678, 0.2105, 0.7097], ["O", 0.2606, 0.3275, 0.9006], ["O", 0.5079, 0.9986, 0.9597], ["Sc", 0.8369, 0.1596, 0.8803], ["Sc", 0.7014, 0.1639, 0.9383], ["O", 0.6355, 0.0016, 0.9111], ["Sc", 0.5232, 0.0459, 0.7106], ["N", 0.2938, 0.563, 0.7495], ["Sc", 0.6427, 0.3164, 0.8774], ["Sc", 0.1642, 0.3724, 0.7236], ["O", 0.6575, 0.1536, 0.8649], ["Sc", 0.339, 0.005, 0.938], ["O", 0.1165, 0.673, 0.735], ["Sc", 0.9814, 0.8702, 0.6644], ["Si", 0.279, 0.996, 0.6598], ["O", 0.7946, 0.4249, 0.8472], ["Sc", 0.6413, 0.6399, 0.935], ["O", 0.6468, 0.5246, 0.6814], ["O", 0.1874, 0.5117, 0.9081], ["O", 0.398, 0.8363, 0.739], ["N", 0.0507, 0.3282, 0.8609], ["O", 0.5795, 0.9017, 0.7927], ["O", 0.9988, 0.7056, 0.6886], ["O", 0.8271, 0.669, 0.957], ["O", 0.3379, 0.5214, 0.8628], ["O", 0.6011, 0.6508, 0.8515], ["N", 0.1298, 0.3002, 0.9595], ["N", 0.3298, 0.378, 0.6967], ["O", 0.5315, 0.6629, 0.6791], ["Sc", 0.844, 0.5015, 0.932], ["Sc", 0.1586, 0.4351, 0.7837], ["Si", 0.7462, 0.3862, 0.8132], ["O", 0.985, 0.2082, 0.7976], ["Sc", 0.5269, 0.5407, 0.7146], ["N", 0.8032, 0.6774, 0.6426], ["O", 0.6851, 0.4917, 0.8041], ["Sc", 0.7335, 0.6599, 0.7712], ["N", 0.648, 0.2232, 0.7999], ["O", 0.0028, 0.0195, 0.6365], ["O", 0.3622, 0.922, 0.6764], ["O", 0.325, 0.6735, 0.6402], ["Sc", 0.4978, 0.9751, 0.8773], ["Sc", 0.4901, 0.73, 0.7663], ["O", 0.3253, 0.6542, 0.9585], ["O", 0.013, 0.6825, 0.9144], ["O", 0.7016, 0.1853, 0.6846], ["O", 0.3351, 0.938, 0.803], ["Si", 0.484, 0.6715, 0.8696], ["Sc", 0.7564, 0.9194, 0.7171], ["Sc", 0.8321, 0.5228, 0.665], ["Sc", 0.5057, 0.8302, 0.9348], ["Sc", 0.8283, 0.2305, 0.7779], ["Sc", 0.271, 0.1747, 0.7127], ["Sc", 0.2994, 0.7814, 0.83], ["O", 0.9394, 0.1488, 0.9144], ["O", 0.9043, 0.4279, 0.8005], ["O", 0.1742, 0.9816, 0.9116], ["Sc", 0.5169, 0.3266, 0.9414], ["N", 0.3676, 0.1519, 0.6427], ["O", 0.1736, 0.8383, 0.9609], ["O", 0.6349, 0.7345, 0.7394], ["O", 0.8401, 0.1848, 0.6382], ["Sc", 0.5043, 0.3115, 0.6685], ["O", 0.5742, 0.0273, 0.6375], ["O", 0.3583, 0.162, 0.9623], ["N", 0.4811, 0.8074, 0.8535], ["O", 0.5175, 0.6839, 0.9049], ["O", 0.1932, 0.5767, 0.812], ["Sc", 0.035, 0.1519, 0.836], ["Sc", 0.319, 0.4922, 0.6628], ["Sc", 0.019, 0.4893, 0.839], ["O", 0.6817, 0.3283, 0.9607], ["O", 0.5597, 0.6466, 0.7961], ["Sc", 0.1682, 0.8269, 0.884], ["O", 0.8468, 0.0638, 0.7465], ["Sc", 0.5086, 0.8355, 0.6619], ["N", 0.3232, 0.9688, 0.8594], ["O", 0.9982, 0.519, 0.9598], ["O", 0.6023, 0.4848, 0.7469], ["O", 0.0074, 0.2803, 0.6951], ["Sc", 0.3197, 0.0887, 0.8267], ["O", 0.6368, 0.7855, 0.637], ["O", 0.8653, 0.4734, 0.7106], ["O", 0.8439, 0.1546, 0.9633], ["O", 0.9964, 0.3589, 0.7505], ["O", 0.9016, 0.9693, 0.6876], ["N", 0.4834, 0.4835, 0.9569], ["Si", 0.9654, 0.6377, 0.7216], ["Si", 0.2652, 0.2272, 0.7792], ["Sc", 0.9737, 0.0465, 0.7734], ["O", 0.2558, 0.6267, 0.6957], ["Sc", 0.5698, 0.2945, 0.7503], ["O", 0.8373, 0.0263, 0.8485], ["Sc", 0.2894, 0.4505, 0.9389], ["O", 0.0022, 0.5417, 0.6416], ["N", 0.1568, 0.8556, 0.6404], ["Sc", 0.5061, 0.48, 0.8237], ["Si", 0.6351, 0.6399, 0.6544], ["O", 0.1791, 0.0119, 0.6848], ["N", 0.6621, 0.1654, 0.7439], ["Si", 0.6967, 0.1834, 0.6501], ["O", 0.4633, 0.2924, 0.8516], ["Sc", 0.9896, 0.1621, 0.6612], ["Sc", 0.2954, 0.1678, 0.8855], ["Si", 0.2667, 0.6801, 0.7296], ["Sc", 0.163, 0.6503, 0.9352], ["N", 0.9851, 0.0029, 0.9583], ["Sc", 0.6782, 0.8431, 0.8227], ["O", 0.3092, 0.3696, 0.7986], ["O", 0.1198, 0.68, 0.8545], ["Si", 0.1966, 0.4141, 0.882], ["O", 0.7924, 0.3195, 0.909], ["N", 0.684, 0.3275, 0.6418], ["O", 0.6377, 0.7993, 0.9588], ["O", 0.1703, 0.1056, 0.8539], ["N", 0.1764, 0.2158, 0.7489], ["O", 0.163, 0.3348, 0.6403], ["Sc", 0.1675, 0.6979, 0.6628], ["O", 0.8904, 0.6941, 0.7428], ["Sc", 0.8484, 0.2812, 0.7172], ["Sc", 0.0166, 0.8537, 0.9406], ["Si", 0.9841, 0.1512, 0.9474], ["O", 0.3985, 0.2019, 0.7764]]}, "definitions": "The barrier for holes is the channel's valence edge less the insulator's, and that for electrons is the insulator's conduction edge less the channel's. By our own rule, the glass's valence edge passes over one filled level for every 20 anions, which in oxides usually puts it 0.2 to 0.7 eV under the highest, and with nitrogen can put it further. Its conduction edge passes over up to as many empty levels that are spread over fewer than ten atoms.", "run_times": ["r²SCAN and HSE06 on the channel's crystal (4 atoms): 11 s on 16 vCPUs (Intel Xeon).", "melt, quench and vibrations of the glass with PET-MAD, 6 runs (110 atoms): 986 to 1,568 s each on 4 vCPUs (AMD EPYC, Intel Xeon).", "r²SCAN relaxation of the glass in the DFT code, 6 runs (110 atoms): 119 to 1,119 s each on 16 vCPUs (AMD EPYC, Intel Xeon).", "levels of the glass in the DFT code, once with HSE06 and twice with dielectric-dependent PBE0, 6 runs (110 atoms): 229 to 395 s each on 16 vCPUs (AMD EPYC, Intel Xeon).", "melt and quench of the insulator on the channel with PET-MAD, 10 runs (299 atoms): 839 to 1,743 s each on 16 vCPUs (AMD EPYC, Intel Xeon).", "r²SCAN relaxation of the stack in the DFT code, 10 runs (389 atoms): 345 to 870 s each on 16 vCPUs (AMD EPYC, Intel Xeon)."]}